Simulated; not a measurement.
{"material": "amorphous SiO₂/largely crystalline HfO₂ with an oxide layer of 75% In and 25% Ta", "family": "dipole layers between amorphous silica and largely crystalline hafnia", "design": {"dopant": "Ta", "codopant": "In", "share": 75}, "added_cations_1e14_per_cm2": {"In": 5.44, "Ta": 1.81}, "method": "Learned potentials made this structure. NEP89 quenched the two films, and PET-MAD relaxed them, and then, with every mass set to 25 u, melted the middle of the stack at 5000 K, held it at 3200 K for 4.5 ps, cooled it to 1400 K in 9 ps and then to 100 K, and relaxed it. r²SCAN at 500 eV (PAW, Γ point, dipole correction) then relaxed it for up to 12 steps, towards 0.12 eV/Å. Atoms tagged 0 stayed where the potentials put them, and those tagged 2 moved as one body. The undoped stacks' and crystalline oxides' values were calculated beforehand in the DFT code, with the same PAW files. A threshold shift is the vacuum step of a blank, which is the same stack with a layer of HfO₂, less this stack's.", "check_against_measurements": "This method missed its check: for six elements, differences between mean shifts were 0.32 V off, where 0.25 was allowed and predicting no change gives 0.44. That supports a large change's direction, and not its size. The other quantities are unchecked. No measured shift was compared for In.", "limits": "There is no silicon channel, gate metal or fixed charge, and the layer was put at the interface by hand. The potentials have no explicit long-range electrostatics. PET-MAD's energies favour large dipoles more than r²SCAN's do, so it probably exaggerates differences between layers. The slab's free faces can set its gap. The melt's height is fixed by an assumed volume for each oxide, which the added thickness mostly repeats.", "note": "This is one small glass. Its step scatters from glass to glass by 0.6 to 1.2 V, depending on the layer, so only the mean of many is a prediction. A state's shares are as the DFT code divides it among the atoms, and another division would give other shares.", "zero_of_the_shifts": "The blank only adds HfO₂ to HfO₂, which should shift nothing, yet its vacuum step lies 0.26 ± 0.05 V from that of the stack with no layer, for an unknown cause. So the zero of these shifts is unsure by about that much, and those from the blank were mostly more negative than the measured ones. This layer's mean shift is negative from the blank and positive from the stack with no layer, so the calculation doesn't show which way it moves a threshold.", "threshold_shift_of_all_cells_V": {"mean": -0.159, "standard_error": 0.066, "cells": 127, "mean_from_the_stack_with_no_layer": 0.106}, "r2SCAN": {"vacuum_step_hafnia_less_silica_eV": -1.466, "slab_gap_eV": 3.243, "highest_filled_state_shares": {"Si": 0.02, "O": 0.96, "Hf": 0.02, "In": 0.0, "Ta": 0.0}, "lowest_empty_state_shares": {"Si": 0.02, "O": 0.54, "Hf": 0.04, "In": 0.39, "Ta": 0.01}, "threshold_shift_V": 0.225, "largest_force_left_eV_per_angstrom": 1.721, "dopants": {"In": {"effective_coordination_number": 4.28, "oxygen_bond_angstrom": 2.081, "share_of_its_oxygens_on_Si": 0.4, "share_of_its_oxygens_on_Hf": 0.45}, "Ta": {"effective_coordination_number": 4.91, "oxygen_bond_angstrom": 1.917, "share_of_its_oxygens_on_Si": 0.67, "share_of_its_oxygens_on_Hf": 0.0}}, "Si_O_Si_bridges": 40, "oxygens_on_one_Si": 16, "O_O_bonds": 0}, "structure_from_the_learned_potentials": {"cell_angstrom": [10.5, 10.5, 29.0], "elements": "Si Si O O O O Si Si O Si Si Si O O Si O O O O O Si Si Si O Si Si O O Si Si O Si O O O O O Si Si O O O O O O O O O O O Si O Si O O O Si O O O Si O O O O O O O O Si Si O O O O O Hf Hf Hf O O O Hf O O O O O Hf O Hf O Hf O O O O Hf O O Hf O Hf Hf Hf O O Hf Hf O Hf O O O O O Hf O O O O O Hf Hf Hf O Hf O Hf O O O O O O Hf O O O O O Hf O Hf O O O In O O O O O In O In O Ta In In O O O In Ta O", "tags": "1110111010001000001010101001111100010000111001100100101001011110011001011121111112121222212121211222122211121122221211122121211222111122222211211111111111111111111111", "positions_angstrom": [[1.138, 9.854, 12.053], [8.078, 1.081, 9.05], [1.878, 5.713, 9.405], [2.651, 1.291, 7.082], [8.722, 0.545, 18.608], [3.826, 7.494, 13.506], [3.586, 7.596, 16.377], [8.625, 1.405, 5.973], [6.623, 4.444, 11.067], [2.862, 2.906, 7.013], [1.826, 6.92, 8.366], [10.411, 3.842, 5.923], [5.026, 7.545, 15.662], [6.499, 3.457, 7.246], [7.624, 4.631, 7.29], [4.256, 3.054, 6.091], [7.015, 5.874, 6.466], [8.949, 10.359, 5.55], [0.337, 3.323, 13.421], [7.37, 8.236, 5.425], [10.245, 7.022, 12.688], [3.783, 0.12, 7.12], [2.706, 4.401, 9.844], [3.461, 9.398, 6.089], [7.578, 7.996, 11.655], [7.291, 8.768, 8.631], [8.755, 1.414, 7.616], [8.167, 9.435, 12.07], [8.923, 0.317, 11.765], [7.79, 3.913, 10.102], [8.76, 6.932, 12.012], [8.814, 6.284, 15.193], [2.096, 7.242, 5.22], [6.136, 8.044, 7.741], [7.091, 1.838, 5.487], [1.814, 3.738, 11.049], [9.135, 4.276, 6.836], [0.604, 6.722, 5.707], [6.324, 7.329, 6.277], [3.176, 3.6, 8.471], [9.263, 3.521, 17.85], [0.591, 5.716, 12.33], [7.354, 2.404, 9.605], [7.843, 4.937, 8.854], [9.776, 2.42, 5.341], [7.364, 7.998, 10.046], [1.701, 8.313, 9.149], [1.421, 3.504, 6.506], [3.222, 7.095, 7.542], [9.149, 3.869, 10.931], [3.409, 7.758, 6.064], [8.639, 8.682, 7.672], [5.105, 4.237, 11.558], [4.869, 7.239, 5.555], [2.675, 6.224, 16.335], [10.0, 7.893, 5.442], [8.78, 8.806, 6.023], [1.744, 10.296, 10.595], [7.026, 10.352, 8.879], [5.082, 5.211, 12.856], [1.357, 4.274, 12.557], [4.115, 4.871, 10.46], [10.414, 0.33, 12.427], [5.224, 0.85, 6.895], [3.758, 9.966, 8.581], [6.659, 4.42, 18.21], [5.186, 5.032, 15.421], [0.204, 5.249, 5.086], [0.657, 6.54, 7.324], [2.776, 9.381, 9.728], [5.748, 2.313, 6.374], [9.14, 0.57, 10.172], [1.182, 7.693, 18.314], [6.315, 2.664, 20.233], [7.97, 2.519, 23.908], [4.768, 2.111, 15.047], [7.601, 6.277, 18.498], [5.026, 4.31, 19.728], [4.884, 7.771, 19.781], [9.947, 7.05, 14.332], [6.181, 0.863, 18.509], [2.721, 6.023, 23.902], [10.373, 7.643, 19.791], [10.412, 2.522, 23.851], [1.162, 0.864, 18.24], [7.972, 6.017, 23.903], [2.714, 9.522, 23.906], [10.366, 7.774, 21.894], [9.117, 7.771, 23.481], [5.322, 10.316, 13.371], [6.53, 9.518, 22.381], [1.114, 2.566, 20.138], [9.118, 0.768, 23.483], [3.78, 6.003, 20.005], [7.643, 4.265, 22.092], [2.47, 9.934, 13.0], [8.712, 8.24, 18.906], [3.864, 0.77, 23.481], [5.116, 0.769, 21.896], [7.645, 0.766, 22.095], [2.428, 2.581, 18.36], [5.117, 7.768, 21.894], [3.864, 7.772, 23.478], [3.867, 4.271, 23.483], [10.331, 0.888, 19.77], [6.229, 9.502, 20.218], [7.368, 6.379, 14.476], [1.281, 6.024, 22.375], [7.279, 9.56, 18.338], [6.295, 6.048, 20.23], [6.53, 6.018, 22.38], [7.644, 7.77, 22.093], [5.116, 4.269, 21.898], [10.368, 0.77, 21.895], [0.643, 9.539, 20.229], [10.413, 6.023, 23.848], [2.437, 5.969, 18.443], [8.021, 1.439, 12.473], [3.758, 2.524, 19.974], [2.394, 7.774, 22.087], [2.396, 0.773, 22.09], [3.647, 9.554, 19.724], [6.53, 2.516, 22.381], [7.661, 2.437, 18.651], [1.278, 9.523, 22.376], [9.057, 2.56, 20.165], [4.724, 0.76, 19.858], [10.408, 9.523, 23.85], [1.281, 2.522, 22.378], [2.719, 2.522, 23.907], [9.095, 5.852, 19.739], [3.72, 4.24, 18.128], [6.266, 7.748, 18.296], [3.785, 1.066, 17.797], [5.155, 9.518, 23.849], [9.118, 4.267, 23.478], [5.161, 2.518, 23.855], [5.163, 6.022, 23.854], [7.966, 9.519, 23.914], [2.395, 4.272, 22.092], [3.789, 7.551, 18.044], [10.238, 4.186, 19.722], [10.367, 4.268, 21.893], [5.412, 0.922, 16.514], [1.984, 2.893, 16.26], [1.078, 5.927, 20.228], [2.624, 4.483, 13.496], [2.246, 9.573, 18.074], [1.106, 4.37, 18.165], [3.881, 8.841, 10.817], [9.097, 4.632, 15.188], [7.021, 2.18, 16.654], [4.767, 2.709, 11.878], [8.889, 3.358, 12.869], [8.587, 6.565, 16.757], [6.914, 4.002, 15.769], [6.571, 9.847, 16.506], [4.132, 9.098, 12.67], [3.493, 3.856, 15.17], [0.143, 3.759, 16.235], [0.554, 8.334, 12.181], [6.179, 7.776, 12.495], [7.116, 3.384, 13.849], [5.964, 1.77, 13.197], [5.496, 6.546, 14.066], [2.927, 9.069, 16.2]]}, "structure_after_r2SCAN": {"cell_angstrom": [10.5, 10.5, 29.0], "elements": "Si Si O O O O Si Si O Si Si Si O O Si O O O O O Si Si Si O Si Si O O Si Si O Si O O O O O Si Si O O O O O O O O O O O Si O Si O O O Si O O O Si O O O O O O O O Si Si O O O O O Hf Hf Hf O O O Hf O O O O O Hf O Hf O Hf O O O O Hf O O Hf O Hf Hf Hf O O Hf Hf O Hf O O O O O Hf O O O O O Hf Hf Hf O Hf O Hf O O O O O O Hf O O O O O Hf O Hf O O O In O O O O O In O In O Ta In In O O O In Ta O", "tags": "1110111010001000001010101001111100010000111001100100101001011110011001011121111112121222212121211222122211121122221211122121211222111122222211211111111111111111111111", "positions_angstrom": [[1.336, 10.017, 12.01], [8.088, 1.078, 9.036], [2.011, 5.751, 9.432], [2.651, 1.291, 7.082], [9.591, 1.33, 18.816], [4.242, 7.966, 13.815], [4.539, 8.345, 16.639], [8.625, 1.405, 5.973], [6.801, 4.368, 11.2], [2.862, 2.906, 7.013], [1.826, 6.92, 8.366], [10.411, 3.842, 5.923], [5.833, 7.966, 15.764], [6.499, 3.457, 7.246], [7.624, 4.631, 7.29], [4.256, 3.054, 6.091], [7.015, 5.874, 6.466], [8.949, 10.359, 5.55], [0.679, 3.308, 13.298], [7.37, 8.236, 5.425], [10.532, 7.188, 12.628], [3.783, 0.12, 7.12], [2.895, 4.463, 9.839], [3.461, 9.398, 6.089], [7.879, 8.055, 11.62], [7.291, 8.768, 8.631], [8.755, 1.414, 7.616], [8.481, 9.491, 11.999], [9.13, 0.396, 11.655], [7.876, 3.899, 10.09], [9.096, 7.014, 11.873], [9.352, 6.618, 15.283], [2.096, 7.242, 5.22], [6.136, 8.044, 7.741], [7.091, 1.838, 5.487], [2.132, 3.856, 11.14], [9.135, 4.276, 6.836], [0.604, 6.722, 5.707], [6.324, 7.329, 6.277], [3.176, 3.6, 8.471], [10.102, 4.25, 18.09], [0.81, 5.817, 12.368], [7.376, 2.396, 9.628], [7.843, 4.937, 8.854], [9.776, 2.42, 5.341], [7.427, 8.032, 10.064], [1.67, 8.332, 9.13], [1.421, 3.504, 6.506], [3.222, 7.095, 7.542], [9.323, 3.86, 10.747], [3.409, 7.758, 6.064], [8.639, 8.682, 7.672], [5.269, 4.552, 11.692], [4.869, 7.239, 5.555], [3.39, 7.192, 16.615], [10.0, 7.893, 5.442], [8.78, 8.806, 6.023], [1.903, 10.407, 10.531], [7.026, 10.352, 8.879], [5.218, 5.772, 12.724], [1.638, 4.419, 12.613], [4.374, 4.851, 10.369], [10.602, 0.484, 12.335], [5.224, 0.85, 6.895], [3.758, 9.966, 8.581], [7.485, 5.144, 18.552], [5.569, 5.227, 15.25], [0.204, 5.249, 5.086], [0.657, 6.54, 7.324], [2.806, 9.337, 9.713], [5.748, 2.313, 6.374], [9.256, 0.593, 10.056], [2.157, 8.564, 18.623], [7.15, 3.358, 20.472], [8.848, 3.302, 24.143], [5.398, 2.202, 15.071], [8.469, 6.976, 18.649], [5.881, 5.098, 19.98], [5.814, 8.517, 20.022], [10.24, 7.458, 14.229], [7.044, 1.559, 18.714], [3.598, 6.806, 24.137], [11.264, 8.433, 20.013], [11.289, 3.304, 24.086], [2.022, 1.636, 18.484], [8.85, 6.8, 24.138], [3.591, 10.305, 24.141], [11.243, 8.557, 22.129], [9.994, 8.554, 23.716], [5.558, 10.602, 12.742], [7.407, 10.301, 22.616], [1.974, 3.36, 20.352], [9.995, 1.551, 23.718], [4.654, 6.791, 20.272], [8.52, 5.048, 22.326], [2.623, 10.22, 13.008], [9.683, 8.972, 18.96], [4.741, 1.553, 23.716], [5.993, 1.552, 22.131], [8.522, 1.549, 22.33], [3.294, 3.378, 18.563], [5.994, 8.551, 22.129], [4.741, 8.554, 23.713], [4.744, 5.054, 23.718], [11.184, 1.679, 19.995], [7.179, 10.248, 20.465], [7.816, 6.417, 14.711], [2.158, 6.806, 22.61], [8.204, 10.294, 18.577], [7.194, 6.834, 20.47], [7.408, 6.8, 22.615], [8.521, 8.553, 22.328], [5.993, 5.052, 22.133], [11.245, 1.553, 22.13], [1.483, 10.338, 20.487], [11.29, 6.806, 24.083], [3.306, 6.751, 18.663], [8.246, 1.535, 12.345], [4.613, 3.303, 20.195], [3.271, 8.557, 22.322], [3.272, 1.556, 22.324], [4.594, 10.312, 19.932], [7.406, 3.299, 22.616], [8.462, 3.202, 18.854], [2.155, 10.306, 22.611], [9.877, 3.348, 20.391], [5.626, 1.568, 20.096], [11.285, 10.306, 24.085], [2.158, 3.305, 22.613], [3.596, 3.305, 24.142], [9.978, 6.627, 19.895], [4.562, 5.046, 18.392], [7.201, 8.492, 18.533], [4.625, 1.831, 18.066], [6.032, 10.301, 24.084], [9.994, 5.05, 23.713], [6.038, 3.301, 24.09], [6.04, 6.805, 24.089], [8.843, 10.302, 24.149], [3.272, 5.055, 22.326], [4.788, 8.213, 18.27], [11.088, 4.952, 19.941], [11.244, 5.051, 22.128], [6.161, 1.461, 16.738], [2.795, 3.519, 16.419], [1.943, 6.704, 20.436], [2.769, 4.757, 13.678], [3.179, 10.402, 18.315], [1.954, 5.139, 18.342], [3.831, 8.713, 10.849], [9.876, 5.046, 15.328], [7.59, 2.953, 16.868], [4.85, 3.206, 12.534], [9.291, 3.401, 12.698], [9.286, 7.117, 16.805], [7.501, 4.478, 15.59], [7.462, 10.522, 16.734], [4.239, 9.342, 12.609], [4.052, 3.848, 14.784], [0.962, 4.414, 16.483], [0.874, 8.463, 12.078], [6.664, 7.866, 12.662], [7.635, 3.525, 13.829], [6.358, 1.96, 13.176], [5.856, 6.86, 14.173], [4.17, 9.926, 16.523]]}, "run_times": ["melt and quench of 2 cells with the learned potential PET-MAD, 64 runs (166 atoms): 2,047 to 6,101 s each on 4 vCPUs (AMD EPYC, Intel Xeon).", "r²SCAN relaxation, 128 runs (166 atoms): 127 to 1,337 s each on 16 vCPUs (AMD EPYC, Intel Xeon).", "HSE06 single point, 4 runs (166 atoms): 655 to 1,292 s each on 16 vCPUs (AMD EPYC, Intel Xeon)."]}